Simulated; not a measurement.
{"formula": "GdTi0.875Al0.125O3", "space_group": "Pnma", "property": "random alloy", "of": {"alloy": "GdTi1-xAlxO3", "x": 0.125}, "method": {"name": "r²SCAN+U (U = 1.4 eV on Ti) on a special quasirandom cell of 80 atoms, at 0 K and without the entropy of mixing; the gap is HSE06's without spin–orbit coupling, from that cell's highest filled level to its lowest empty one", "program": "The DFT code, and icet 4.0 for the arrangement", "known_error": "In our tests on seven magnetic oxides of Ti or V, HSE06's gap was 0.9 to 2.2 eV wider than the measured one."}, "notes": ["The gap is that of one small arrangement, whose outermost levels may lie on a few atoms, so it can differ in a larger cell.", "In our tests two codes' mixing energies differed by up to 1.3 meV per atom, which here would be 0.06 eV in the interaction parameter.", "r²SCAN+U can choose the wrong magnetic order for an end member, or give one to a crystal that really has none.", "The cell holds only 2 Al atoms, so it is a rough stand-in for a random alloy.", "The distances are means over each shared site's 6 nearest atoms."], "values": {"band_gap_eV": 2.11, "mixing_energy_meV_per_atom": 7.2, "interaction_parameter_eV_per_shared_site": 0.33, "formation_energy_eV_per_atom": -3.556, "net_spin_moment_μB_per_atom": 1.22, "mean_sizes_of_spin_moments_in_atomic_spheres_μB": {"Gd": 6.83, "Ti": 0.66}, "density_g_per_cm3": 7.11, "volume_Å3_per_atom": 11.7, "volume_above_vegards_law_percent": 0.3, "mean_nearest_neighbour_distances_Å": {"Ti–O": 2.05, "Al–O": 1.95}}, "structure": {"cell": {"a": 5.7, "b": 7.637, "c": 5.376}, "sites": [["Gd", "4c", 0.0713, 0.25, 0.4797], [{"Ti": 0.875, "Al": 0.125}, "4a", 0, 0, 0], ["O", "4c", 0.4672, 0.25, 0.6105], ["O", "8d", 0.1933, 0.5535, 0.6951]], "relaxed_in": "r²SCAN+U", "starting_structure": "one between the relaxed GdTiO3 and GdAlO3, both begun in the structure of GdTiO3, which is a calculated one from the Materials Project"}, "ground_state": {"method": "r²SCAN+U", "program": "dft", "energy_above_hull_meV_per_atom": 7}, "notes_on_the_results": {"notes": ["The cell's spins were started in the ferrimagnetic order that was found for GdTiO3, with its ions' orbitals filled as in the end members. Another cell, which was started in GdAlO3's order, gave a mixing energy of 11.4 meV per atom, at x = 0.125. No other start was tried, so a lower state may exist, and a real alloy's spins may be disordered. The mixing energy is taken from each end member's own lowest state, which for GdAlO3 is antiferromagnetic.", "Of its spins, 14 of the 14 on Ti ended against the net moment, and none had turned over.", "The structure is the supercell's average, in GdTiO3's symmetry, and the atoms lie up to 0.13 Å from its sites. A learned potential took the relaxation's first steps, and DFT finished it.", "The formation energy is relative to ferromagnetic hcp Gd, Ti's fitted energy, fcc Al and O₂'s fitted energy."]}, "run_times": {"this_property": ["r²SCAN+U single point, 27 runs (20 atoms, spin-polarised): from 12 s (24 k-points, light settings) to 42 s (180 k-points) on 4 vCPUs, summing to 11 min.", "r²SCAN+U single point, 18 runs (spin-polarised): from 9 s to 32 s (both of those: 20 atoms, 36 k-points, light settings) on 16 vCPUs, summing to 5.0 min.", "r²SCAN+U search for the lowest filling of the orbitals, 2 runs (20 atoms, 18 k-points, spin-polarised, light settings): 18 s to 3.8 min each on 4 vCPUs.", "r²SCAN+U relaxation, 2 runs (20 atoms, spin-polarised): 14 s (36 k-points, 6 steps) and 60 s (90 k-points, 8 steps) on 16 vCPUs.", "r²SCAN+U single point with band energies, 3 runs (20 atoms, 180 k-points, spin-polarised): from 13 s (bands at 10 k-points) to 26 s (bands at 73 k-points) on 16 vCPUs (AMD EPYC), summing to 56 s.", "The learned potential PET-OMat, first guess at the structure, which DFT may not use (20 atoms): 10 s on 4 vCPUs (AMD EPYC).", "r²SCAN single point, 10 runs (20 atoms, spin-polarised): from 13 s to 27 s (both of those: 54 k-points, light settings) on 4 vCPUs (AMD EPYC), summing to 3.1 min.", "r²SCAN single point, 11 runs (spin-polarised): from 8 s (40 atoms, 3×3×3 k-mesh, light settings) to 23 s (20 atoms, 200 k-points) on 16 vCPUs, summing to 2.5 min.", "r²SCAN relaxation, 2 runs (20 atoms, spin-polarised): 11 s (36 k-points, 6 steps) and 13 s (54 k-points, 5 steps) on 16 vCPUs (AMD EPYC).", "r²SCAN single point with band energies, 3 runs (20 atoms, 200 k-points, spin-polarised): from 25 s (bands at 81 k-points) to 27 s (bands at 22 k-points) on 16 vCPUs (AMD EPYC), summing to 78 s.", "The learned potential PET-OMat, relaxations of the shaken end members, with the choice of their supercell (80 atoms): 34 s on 4 vCPUs (AMD EPYC).", "icet and the learned potential PET-OMat, search for a special quasirandom structure, and its relaxation to start DFT from (80 atoms): 40 s on 4 vCPUs (AMD EPYC).", "r²SCAN+U relaxation, 2 runs (80 atoms, 3×3×3 k-mesh, spin-polarised, 7 steps): 9.9 to 10 min each on 16 vCPUs (AMD EPYC).", "r²SCAN+U single point, 2 runs (80 atoms, 48 k-points, spin-polarised): 5.7 to 5.9 min each on 16 vCPUs (AMD EPYC).", "r²SCAN+U single point with band energies, 2 runs (80 atoms, 48 k-points, spin-polarised): 7.9 min (bands at 30 k-points) and 8.0 min (bands at 37 k-points) on 16 vCPUs (AMD EPYC).", "HSE06 single point with band energies (80 atoms, 8 k-points, bands at 1 k-point, spin-polarised): 4.7 min on 32 vCPUs (AMD EPYC).", "Together these used 20 vCPU-hours.", "Its runs, timed or not, include those on its pure end members."]}}